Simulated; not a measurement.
{"formula": "Ca4Te3Se", "space_group": "Cmmm", "property": "band gap", "method": {"name": "HSE06, without phonons or spin–orbit coupling, but for the values that name the coupling", "program": "dft", "known_error": "In our tests on 150 semiconductors to which it gave 1 to 4 eV, HSE06 missed the measured gap by 0.3 eV on average, and was up to about 1 eV too narrow in ionic ones."}, "notes": ["The change that spin–orbit coupling makes to the gap is from HSE06 made self-consistent with it.", "In our tests on 16 gaps under 4 eV, HSE06 with the coupling was 0.2 eV narrower than measured on average, and it can be 1 eV narrower in an ionic crystal."], "values": {"band_gap_eV": 2.28, "gap_type": "direct", "valence_top_at": "Γ", "conduction_bottom_at": "Γ", "least_direct_gap_eV": 2.28, "band_gap_with_spin_orbit_eV": 2.01, "least_direct_gap_with_spin_orbit_eV": 2.01}, "structure": {"cell": {"a": 8.831, "b": 12.479, "c": 4.412}, "sites": [["Ca", "4g", 0.2392, 0, 0], ["Ca", "4j", 0, 0.2441, 0.5], ["Te", "2c", 0.5, 0, 0.5], ["Te", "4e", 0.25, 0.25, 0], ["Se", "2d", 0, 0, 0.5]], "relaxed_in": "r²SCAN+rVV10", "starting_structure": "a calculated one from the Alexandria database"}, "ground_state": {"method": "r²SCAN+rVV10", "program": "dft", "energy_above_hull_meV_per_atom": 21, "band_gap_eV": 1.86, "band_gap_with_spin_orbit_eV": 1.62, "magnetic_order": "none"}, "run_times": {"this_property": ["HSE06 single point with band energies (8 atoms, 45 k-points, bands at 2 k-points): 23 s on 16 vCPUs (AMD EPYC).", "HSE06 single point (8 atoms, 16 k-points): 9 s on 16 vCPUs (AMD EPYC).", "HSE06+SOC single point (8 atoms, 16 k-points): 58 s on 16 vCPUs (AMD EPYC).", "Together these used 24 vCPU-minutes."]}}